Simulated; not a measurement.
{"formula": "Ti5Al2C3", "space_group": "R-3m", "property": "vacancy", "of": {"defect": "C vacancy", "site": ["C", "6c", 0, 0, 0.36], "charge": 0}, "method": {"name": "r²SCAN supercell, relaxed in a fixed cell", "program": "dft", "known_error": "In 25 pure metals the vacancy's energy was 0.3 eV from the measured one on average and up to 1.1 eV off; no alloy or metallic compound was checked, and of magnetic compounds only two oxides, whose O vacancies were 0.3 and 0.9 eV too high."}, "notes": ["It is in a supercell of 90 atoms that repeats every 9.2 Å.", "In the compound the chemical potential of C is at most its element's, and wherever it is lower, the vacancy costs less by as much.", "An element's sites are numbered in the order in which the structure lists them."], "values": {"formation_energy_with_its_atom_put_in_its_element_eV": 2.73, "the_same_with_no_atom_moved_eV": 2.99, "element_as": "graphite (space group P6_3/mmc)", "change_of_net_moment_muB": 0.0}, "structure": {"cell": {"a": 3.064, "c": 48.531}, "sites": [["Ti", "3a", 0, 0, 0], ["Ti", "6c", 0, 0, 0.1903], ["Ti", "6c", 0, 0, 0.2845], ["Al", "6c", 0, 0, 0.0961], ["C", "3b", 0, 0, 0.5], ["C", "6c", 0, 0, 0.36]], "relaxed_in": "r²SCAN", "starting_structure": "a calculated one from the Materials Project"}, "ground_state": {"method": "r²SCAN", "program": "dft", "energy_above_hull_meV_per_atom": 0, "magnetic_order": "none"}, "notes_on_the_results": {"notes": ["Of the sites that DFT relaxed, the cheapest is C2.", "Relaxing moves the nearest atoms: 6 Ti by 0.06 Å outwards on average.", "A learned potential (PET-OMat) gave DFT its first guesses, and found no other low minimum by pushing the atoms around this vacancy. Also relaxed: C1, 0.68 eV higher (its largest move is Ti's 0.05 Å)."]}, "run_times": {"this_property": ["The learned potential PET-OMat, relaxations of a supercell with a vacancy (89 atoms, 2 defect positions): 54 s on 16 vCPUs (AMD EPYC).", "r²SCAN relaxation in a fixed cell, 3 runs (15 k-points, 4 steps): from 1.8 min (89 atoms) to 3.7 min (90 atoms) on 16 vCPUs (AMD EPYC), summing to 8.3 min.", "r²SCAN single point, 7 runs (89 atoms): from 22 s (15 k-points) to 17 min (120 k-points) on 16 vCPUs (AMD EPYC), summing to 32 min.", "r²SCAN single point, 2 runs (10 atoms): 8 s (135 k-points) and 51 s (1,080 k-points) on 4 vCPUs (AMD EPYC).", "Together these used 11 vCPU-hours.", "Its runs, timed or not, include those on the perfect crystal, but not any shared ones behind its element's energy."]}}